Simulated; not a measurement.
{"formula": "La6Rh3Sn", "space_group": "P2_1/m", "property": "Bader charges", "method": {"name": "r²SCAN, with Bader's analysis of the density", "program": "our DFT code", "known_error": "In our tests on over 100 crystals, our DFT code's and VASP's mean charges of an element differed by 0.01 e in the median, and by about 0.3 e at most, in perchlorates, where our DFT code's match a calculation with all the electrons."}, "notes": ["Sites are numbered by element in the order of the structure's list, and are given only where an element's atoms differ by 0.05 e or more.", "A Bader charge is not an oxidation state: in a salt it's usually smaller, and in an alloy it also counts how the atoms share the space.", "Our own script averages the atoms' charges, and gives any maximum of the density on a bond between two like atoms of a non-metal or metalloid to those atoms.", "Electrons between the atoms, as in an electride, count as an atom's unless the density has a maximum there.", "The values leave out spin–orbit coupling."], "values": {"mean_charges_e": {"La": 1.21, "Rh": -1.84, "Sn": -1.74}, "charges_of_unlike_sites_e": {"La1": 1.12, "La2": 1.22, "La3": 1.31, "La4": 1.21, "La5": 1.19, "La6": 1.23, "Rh1": -1.85, "Rh2": -1.8, "Rh3": -1.89}, "mean_basin_volumes_Å3": {"La": 26.8, "Rh": 33.4, "Sn": 42.8}}, "structure": {"cell": {"a": 11.887, "b": 4.328, "c": 12.419, "beta": 107.91}, "sites": [["La", "2e", 0.0333, 0.25, 0.3952], ["La", "2e", 0.1055, 0.25, 0.9436], ["La", "2e", 0.3631, 0.25, 0.5384], ["La", "2e", 0.5806, 0.25, 0.9117], ["La", "2e", 0.7108, 0.25, 0.2338], ["La", "2e", 0.7847, 0.25, 0.7413], ["Rh", "2e", 0.0423, 0.25, 0.1637], ["Rh", "2e", 0.3427, 0.25, 0.914], ["Rh", "2e", 0.8202, 0.25, 0.5064], ["Sn", "2e", 0.4478, 0.25, 0.3035]], "relaxed_in": "r²SCAN", "starting_structure": "a calculated one from the Alexandria database"}, "ground_state": {"method": "r²SCAN", "program": "our DFT code", "energy_above_hull_meV_per_atom": 48, "magnetic_order": "none"}, "run_times": {"this_property": ["Our DFT code, r²SCAN single point with Bader charges (20 atoms, 144 k-points): 1.9 min on 16 vCPUs (Intel Xeon)."]}}